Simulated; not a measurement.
{"formula": "CsKPdS2", "space_group": "Imm2", "property": "band gap", "method": {"name": "HSE06, without phonons or spin–orbit coupling, but for the values that name the coupling", "program": "dft", "known_error": "In our tests on nine compounds of Pd, Pt or Ir without moments, none an oxide, fluoride or chloride, HSE06 missed the measured gap by 0.3 eV on average, either way."}, "notes": ["HSE06's band edges were sought on its k-mesh, at points where the ground state's bands lie at or near their edges, and where its own levels pointed to a narrower gap. So a place that symmetry doesn't fix is usually taken from those bands, and is only rough.", "Coordinates of k are in the reciprocal axes of the conventional cell."], "structure": {"cell": {"a": 3.657, "b": 7.365, "c": 9.853}, "sites": [["Cs", "2a", 0, 0, 0], ["K", "2a", 0, 0, 0.3815], ["Pd", "2b", 0, 0.5, 0.1869], ["S", "4d", 0, 0.2083, 0.6872]], "relaxed_in": "r²SCAN+rVV10", "starting_structure": "a calculated one from the Open Quantum Materials Database"}, "values": {"band_gap_eV": 2.16, "gap_type": "indirect", "valence_top_at": "Γ", "conduction_bottom_at": "near k = (0.28, 0.54, 0.05)", "least_direct_gap_eV": 2.78, "least_direct_gap_at": "zone-boundary point k = (0.5, 0.5, 0.5)", "band_gap_with_spin_orbit_eV": 2.15}, "ground_state": {"method": "r²SCAN+rVV10", "program": "dft", "energy_above_hull_meV_per_atom": 31, "band_gap_eV": 1.26, "magnetic_order": "none"}, "notes_on_the_results": {"notes": ["The gap with spin–orbit coupling is HSE06's, less the 0.01 eV that the coupling takes from the gap in r²SCAN on this structure."]}, "run_times": {"this_property": ["HSE06 single point with band energies (5 atoms, 135 k-points, bands at 8 k-points): 20 s on 16 vCPUs (Intel Xeon).", "r²SCAN single point, 2 runs (5 atoms): 6 s (81 k-points) and 12 s (288 k-points) on 4 vCPUs (Intel Xeon).", "r²SCAN single point with band energies, 3 runs (5 atoms, 81 k-points): from 6 s (bands at 15 k-points) to 23 s (bands at 102 k-points) on 4 vCPUs (Intel Xeon), summing to 42 s.", "r²SCAN+SOC single point with band energies (5 atoms, 81 k-points, with a search for the band edges over many further k-points): 14 s on 16 vCPUs (Intel Xeon).", "Together these used 13 vCPU-minutes.", "Of these, the runs added for a study of the band edges with spin–orbit coupling (methods run: r²SCAN, r²SCAN+SOC) used 7.7 vCPU-minutes.", "A calculation may also rest on runs that weren't added for it."]}}